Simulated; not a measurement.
{"formula": "Ca(OH)2", "space_group": "P-3m1", "property": "the elastic constants, and the bulk, shear and Young's moduli", "method": {"name": "small strains, starting from the crystal as relaxed in optB86b-vdW", "program": "VASP 6.6.1", "run_in": "optB86b-vdW", "as_run": ["VASP strained the relaxed crystal, in optB86b-vdW."], "by_quantity": ["bulk modulus: optB86b-vdW, Hill's mean"], "in_general": "The cell is strained slightly along each independent direction, its atoms are relaxed, and the elastic constants are read from the stresses, in the ground state's own method and magnetic order. The moduli are Hill's means for a dense polycrystal at 0 K. They say how a perfect crystal gives at first, and nothing of when it yields or breaks. Our DFT code, VASP or ABINIT gives the forces and stresses, and our own scripts fit the constants to them. Outside our DFT code they also relax the atoms, and they correct VASP's stress for its cutoff."}, "notes": ["VASP strained the relaxed crystal, in optB86b-vdW."], "values": {"bulk_modulus_in_GPa": 39, "shear_modulus_in_GPa": 23, "Young's_modulus_in_GPa": 58}, "structure": {"cell": {"a": 3.578, "c": 4.807}, "sites": [["Ca", "1a", 0, 0, 0], ["O", "2d", "1/3", "2/3", 0.2385], ["H", "2d", "1/3", "2/3", 0.4411]], "relaxed_in": "optB86b-vdW", "starting_structure": "a measured one from the Crystallography Open Database"}, "notes_on_the_results": {"notes": ["Elastic constants in GPa (atoms relaxed under strains of about 1%, x along a and y in the plane of a and b): C₁₁ = 107, C₁₂ = 33.5, C₁₃ = 13.3, C₃₃ = 48.2, C₄₄ = 13.4, C₁₄ = −1.4.", "A polycrystal, by Hill's mean: bulk modulus 38.7 GPa, shear modulus 23.3 GPa, Young's modulus 58.3 GPa, Poisson's ratio 0.25."]}, "run_times": {"this_calculation": ["The learned potential PET-OMat, finite-difference Hessian to precondition DFT's relaxation, 5 runs (5 atoms): 12 to 14 s each on 4 vCPUs (AMD EPYC), summing to 65 s.", "VASP, optB86b-vdW relaxation in a fixed cell for the elastic constants, 5 runs (5 atoms, 384 k-points): from 21 s (1 step) to 86 s (3 steps) on 16 vCPUs, summing to 5.1 min.", "Together these used 86 vCPU-minutes."]}}